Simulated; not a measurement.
{"series": "Ions by the loss of OH from TeOₙ(OH), in the gas", "what_changes": "the number of O ligands, n", "about": "These values are gathered from the members' own records, and the series may have further members that aren't given here. A pair of members is compared in the methods that have both. The methods disagree on it if two put it in opposite orders, each by more than any stated margin, and it's otherwise too close to tell if one is within that margin. Signs are counted likewise. A percentage is null where the mean size is within the margin. Agreement between methods doesn't show that they're right.", "quantities": [{"quantity": "the threshold at 0 K of dissociative attachment, with the electron on what is lost, in eV", "methods_and_checks": ["A threshold is the least energy that an electron has to bring for the parts at rest, with no barrier or resonance calculated, and a negative one means that the step gives out energy. Single points in PySCF, in a triple-zeta basis with diffuse functions (quadruple zeta for CCSD(T)), on ωB97X-D3(BJ) structures, with a shared spin–orbit shift and, unless the value is vertical, zero-point energy. A member may never have been made. Each ion has the lowest form that any start reached. Other isomers weren't searched for, and may lie lower. Thresholds of attachment aren't checked against measurements."], "members": [{"member": "e⁻ + Te(OH) → Te + OH⁻", "ωB97M-V": 0.9, "PBE0-D3(BJ)": 1.01, "r²SCAN-D4": 0.99, "B2GP-PLYP-D3(BJ)": 0.84, "CCSD(T)": 0.82}, {"member": "e⁻ + TeO(OH) → TeO + OH⁻", "ωB97M-V": 1.03, "PBE0-D3(BJ)": 1.1, "r²SCAN-D4": 1.06, "B2GP-PLYP-D3(BJ)": 0.91, "CCSD(T)": 1.0}, {"member": "e⁻ + TeO2(OH) → TeO2 + OH⁻", "ωB97M-V": -0.04, "PBE0-D3(BJ)": 0.09, "r²SCAN-D4": -0.01, "B2GP-PLYP-D3(BJ)": -0.46, "CCSD(T)": -0.37}], "agreement": {"margin": 0.05, "all methods": {"on_each_member's_sign": {"agree": 2, "disagree": 1}, "on_each_pair's_order": {"agree": 3, "disagree": 0}}, "PBE0-D3(BJ) against ωB97M-V": {"on_each_member's_sign": {"agree": 2, "disagree": 0, "too_close_to_tell": 1}, "on_each_pair's_order": {"agree": 3, "disagree": 0}, "mean_difference": 0.103, "mean_absolute_difference_as_percent_of_the_mean_size": 15.7, "mean_absolute_difference_in_changes_between_members_as_percent_of_their_mean_size": 5.6}, "r²SCAN-D4 against ωB97M-V": {"on_each_member's_sign": {"agree": 2, "disagree": 0, "too_close_to_tell": 1}, "on_each_pair's_order": {"agree": 3, "disagree": 0}, "mean_difference": 0.05, "mean_absolute_difference_as_percent_of_the_mean_size": 7.6, "mean_absolute_difference_in_changes_between_members_as_percent_of_their_mean_size": 5.6}, "B2GP-PLYP-D3(BJ) against ωB97M-V": {"on_each_member's_sign": {"agree": 2, "disagree": 0, "too_close_to_tell": 1}, "on_each_pair's_order": {"agree": 3, "disagree": 0}, "mean_difference": -0.2, "mean_absolute_difference_as_percent_of_the_mean_size": 30.5, "mean_absolute_difference_in_changes_between_members_as_percent_of_their_mean_size": 33.6}, "CCSD(T) against ωB97M-V": {"on_each_member's_sign": {"agree": 2, "disagree": 0, "too_close_to_tell": 1}, "on_each_pair's_order": {"agree": 3, "disagree": 0}, "mean_difference": -0.147, "mean_absolute_difference_as_percent_of_the_mean_size": 22.3, "mean_absolute_difference_in_changes_between_members_as_percent_of_their_mean_size": 28.0}}}, {"quantity": "the threshold at 0 K of dissociative ionisation, in eV", "methods_and_checks": ["A threshold is the least energy that an electron has to bring for the parts at rest, with no barrier or resonance calculated, and a negative one means that the step gives out energy. Single points in PySCF, in a triple-zeta basis with diffuse functions (quadruple zeta for CCSD(T)), on ωB97X-D3(BJ) structures, with a shared spin–orbit shift and, unless the value is vertical, zero-point energy. A member may never have been made. Each ion has the lowest form that any start reached. Other isomers weren't searched for, and may lie lower. The check that follows covers only the members that are marked as within it. On 16 measured thresholds of dissociative ionisation (of halomethanes, three hydrides and three carbonyls), ωB97M-V is off by a mean of 0.25 eV (2.1%), which passes the limit of 3% that was set beforehand, as do its trends."], "members": [{"member": "e⁻ + Te(OH) → Te⁺ + OH + 2 e⁻", "ωB97M-V": 11.6, "PBE0-D3(BJ)": 11.58, "r²SCAN-D4": 11.63, "B2GP-PLYP-D3(BJ)": 11.47, "CCSD(T)": 11.46}, {"member": "e⁻ + TeO(OH) → TeO⁺ + OH + 2 e⁻", "ωB97M-V": 12.07, "PBE0-D3(BJ)": 12.11, "r²SCAN-D4": 12.13, "B2GP-PLYP-D3(BJ)": 11.8, "CCSD(T)": 11.93}, {"member": "e⁻ + TeO2(OH) → TeO2⁺ + OH + 2 e⁻", "note": "In the reference determinant of CCSD(T), TeO2⁺ is a mixture of spins (⟨S²⟩ is 0.92, against 0.75 for a pure doublet), which makes CCSD(T) less sure.", "ωB97M-V": 12.37, "PBE0-D3(BJ)": 12.32, "r²SCAN-D4": 12.26, "B2GP-PLYP-D3(BJ)": 12.17, "CCSD(T)": 12.32}], "agreement": {"margin": 0.05, "all methods": {"on_each_member's_sign": {"agree": 3, "disagree": 0}, "on_each_pair's_order": {"agree": 3, "disagree": 0}}, "PBE0-D3(BJ) against ωB97M-V": {"on_each_member's_sign": {"agree": 3, "disagree": 0}, "on_each_pair's_order": {"agree": 3, "disagree": 0}, "mean_difference": -0.01, "mean_absolute_difference_as_percent_of_the_mean_size": 0.3, "mean_absolute_difference_in_changes_between_members_as_percent_of_their_mean_size": 11.7}, "r²SCAN-D4 against ωB97M-V": {"on_each_member's_sign": {"agree": 3, "disagree": 0}, "on_each_pair's_order": {"agree": 3, "disagree": 0}, "mean_difference": -0.00667, "mean_absolute_difference_as_percent_of_the_mean_size": 0.6, "mean_absolute_difference_in_changes_between_members_as_percent_of_their_mean_size": 22.1}, "B2GP-PLYP-D3(BJ) against ωB97M-V": {"on_each_member's_sign": {"agree": 3, "disagree": 0}, "on_each_pair's_order": {"agree": 3, "disagree": 0}, "mean_difference": -0.2, "mean_absolute_difference_as_percent_of_the_mean_size": 1.7, "mean_absolute_difference_in_changes_between_members_as_percent_of_their_mean_size": 18.2}, "CCSD(T) against ωB97M-V": {"on_each_member's_sign": {"agree": 3, "disagree": 0}, "on_each_pair's_order": {"agree": 3, "disagree": 0}, "mean_difference": -0.11, "mean_absolute_difference_as_percent_of_the_mean_size": 0.9, "mean_absolute_difference_in_changes_between_members_as_percent_of_their_mean_size": 11.7}}}, {"quantity": "the threshold at 0 K of dissociative attachment, with the electron on what remains, in eV", "methods_and_checks": ["A threshold is the least energy that an electron has to bring for the parts at rest, with no barrier or resonance calculated, and a negative one means that the step gives out energy. Single points in PySCF, in a triple-zeta basis with diffuse functions (quadruple zeta for CCSD(T)), on ωB97X-D3(BJ) structures, with a shared spin–orbit shift and, unless the value is vertical, zero-point energy. A member may never have been made. Each ion has the lowest form that any start reached. Other isomers weren't searched for, and may lie lower. Thresholds of attachment aren't checked against measurements."], "members": [{"member": "e⁻ + Te(OH) → Te⁻ + OH", "ωB97M-V": 0.7, "PBE0-D3(BJ)": 0.68, "r²SCAN-D4": 0.67, "B2GP-PLYP-D3(BJ)": 0.74, "CCSD(T)": 0.73}, {"member": "e⁻ + TeO(OH) → TeO⁻ + OH", "ωB97M-V": 0.99, "PBE0-D3(BJ)": 0.98, "r²SCAN-D4": 1.06, "B2GP-PLYP-D3(BJ)": 1.12, "CCSD(T)": 1.08}, {"member": "e⁻ + TeO2(OH) → TeO2⁻ + OH", "ωB97M-V": -0.64, "PBE0-D3(BJ)": -0.65, "r²SCAN-D4": -0.65, "B2GP-PLYP-D3(BJ)": -0.83, "CCSD(T)": -0.72}], "agreement": {"margin": 0.05, "all methods": {"on_each_member's_sign": {"agree": 3, "disagree": 0}, "on_each_pair's_order": {"agree": 3, "disagree": 0}}, "PBE0-D3(BJ) against ωB97M-V": {"on_each_member's_sign": {"agree": 3, "disagree": 0}, "on_each_pair's_order": {"agree": 3, "disagree": 0}, "mean_difference": -0.0133, "mean_absolute_difference_as_percent_of_the_mean_size": 1.7, "mean_absolute_difference_in_changes_between_members_as_percent_of_their_mean_size": 0.6}, "r²SCAN-D4 against ωB97M-V": {"on_each_member's_sign": {"agree": 3, "disagree": 0}, "on_each_pair's_order": {"agree": 3, "disagree": 0}, "mean_difference": 0.01, "mean_absolute_difference_as_percent_of_the_mean_size": 4.7, "mean_absolute_difference_in_changes_between_members_as_percent_of_their_mean_size": 6.1}, "B2GP-PLYP-D3(BJ) against ωB97M-V": {"on_each_member's_sign": {"agree": 3, "disagree": 0}, "on_each_pair's_order": {"agree": 3, "disagree": 0}, "mean_difference": -0.00667, "mean_absolute_difference_as_percent_of_the_mean_size": 15.5, "mean_absolute_difference_in_changes_between_members_as_percent_of_their_mean_size": 19.6}, "CCSD(T) against ωB97M-V": {"on_each_member's_sign": {"agree": 3, "disagree": 0}, "on_each_pair's_order": {"agree": 3, "disagree": 0}, "mean_difference": 0.0133, "mean_absolute_difference_as_percent_of_the_mean_size": 8.6, "mean_absolute_difference_in_changes_between_members_as_percent_of_their_mean_size": 10.4}}}]}